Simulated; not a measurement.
{"formula": "CsFeIrO6", "space_group": "P312", "property": "magnetic ground state among collinear orders", "method": {"name": "r²SCAN+U (U = 2.5 eV on Fe)", "program": "The DFT code, and the DFT code for spin–orbit coupling, in r²SCAN's locally collinear form", "known_error": "On oxides and halides with a U in our tests, it told rightly whether a magnet has a net moment or is an antiferromagnet in 158 of 184, missed measured ordered moments by 0.3 μB on average, and gave an order to 10 of 11 that really have none. Its competing phases and elements may have used any of our builds. Put on one zero, their energies agreed within 0.13 meV per atom in nine of ten, but about one magnetic run in fifty ended in another state."}, "notes": ["The moments are spins alone, and a site's is that within a sphere whose radius is about 0.4 of its atom's shortest bond.", "The values with spin–orbit coupling rest on a further run, with no atom moved and the spins started along c. All the others leave it out."], "caution": "Some of these results are doubtful; see the notes after them.", "structure": {"cell": {"a": 5.264, "c": 6.471}, "sites": [["Cs", "1a", 0, 0, 0], ["Fe", "1d", "1/3", "2/3", 0.5], ["Ir", "1f", "2/3", "1/3", 0.5], ["O", "6l", 0.426, 0.0159, 0.6707]], "relaxed_in": "r²SCAN+U (U = 2.5 eV on Fe)", "starting_structure": "a calculated one from the Alexandria database"}, "values": {"magnetic_order": "antiferromagnetic", "kind_of_order_is_decided_in_this_method": false, "net_moment_μB_per_formula_unit": 0.0, "site_moments_μB": {"Fe": [3.81, -3.81], "Ir": [0.3, -0.3], "O": [0.03, -0.03]}, "with_spin_orbit": {"sizes_of_spin_moments_μB": {"Fe": 3.79, "Ir": 0.29}}, "without_it_on_the_same_k_points": {"sizes_of_spin_moments_μB": {"Fe": 3.82, "Ir": 0.3}}, "list_of_orders": [{"order": "the ground state's order (spins opposed in none of the Fe–Fe pairs at 5.26 Å and all at 6.47 Å)", "energy_meV_per_magnetic_atom": -1.5}, {"order": "parallel spins on Fe with Ir opposed", "energy_meV_per_magnetic_atom": 0}, {"order": "spins opposed in 2/3 of the Fe–Fe pairs at 5.26 Å and none at 6.47 Å", "energy_meV_per_magnetic_atom": 27}, {"order": "spins opposed in 2/3 of the Fe–Fe pairs at 5.26 Å and all at 6.47 Å", "energy_meV_per_magnetic_atom": 27}]}, "ground_state": {"method": "r²SCAN+U", "program": "The DFT code, and the DFT code for spin–orbit coupling, in r²SCAN's locally collinear form", "energy_above_hull_meV_per_atom": 141}, "notes_on_the_results": {"notes": ["By their coarse meshes of k-points, the list's energies can be several meV off.", "The magnetic order is undecided, since the lowest states are too close to rank with confidence. One of them has a net moment of 3.9 μB per formula unit, and the values are for another. Spins are parallel out to 5.26 Å, and opposed in all of the Fe–Fe pairs at 6.47 Å and in all at 8.34 Å. The spins form alternating (001) layers, 6.5 Å apart.", "This is the lowest state found from 14 collinear starts. The list's distances and energies, per Fe, are from rougher runs with fewer k-points, on the structure relaxed from parallel spins. With the full k-points, and relaxed only where that promised a gain, this state lies 1.0 meV per Fe below the state whose large Fe spins are parallel. Relaxing this order promised next to no gain, so its structure is the one to which the parallel start relaxed. The list leaves out further states, from +28 up.", "The electrons with a U may settle in several states, and this is the lowest that a search found in this cell. A run that starts from free atoms' orbitals, with high parallel spins, ends instead in another metallic state. That lies 13 meV per atom above the lowest state that a search of the orbitals finds, with both on a starting guess that a learned potential had relaxed and DFT hadn't.", "The crystal comes out as a metal with its U, which suits insulators: a U favours moments, and an order of charges or orbitals that would open a gap can be missed.", "That build's U acts on slightly different orbitals, and its runs started from the ground state's moments, but not from its filling of the orbitals. Of the runs with and without the coupling, the DFT code warned, as it usually does for a metal with a U, that a state with another order of spins, orbitals or charges may be lower and have a gap.", "With spin–orbit coupling, Ir's spin density can point many ways within each atom, and r²SCAN has no unique form for that. The run with it takes the locally collinear form, which follows the spin's direction at each point. The gap and Ir's spin can depend strongly on that choice, and on the code. The projected form, which is the DFT code's default and takes only the spin along one axis, tends to give narrower gaps, and the multicollinear form wider ones. None is known to be the most accurate.", "The integral of the spin density's size, whatever its direction, is 5.12 μB per formula unit with the coupling and 5.17 without it."]}}